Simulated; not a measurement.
{"formula": "Fr5ReO6", "space_group": "C2/m", "property": "electric field gradients and quadrupole couplings", "method": {"name": "r²SCAN", "program": "dft", "known_error": "In our tests on 74 crystals, 83 quadrupole couplings of various elements lay typically 10% from the measured ones, and within 25% four times in five, though small ones can be far off."}, "notes": ["The gradients are for atoms at rest. Vzz is the tensor's principal value of largest size. A coupling is the size of eQVzz/h, for the isotope's tabulated quadrupole moment Q (Stone, IAEA, INDC(NDS)-0833, 2021). A site's number counts its element's sites in the structure's order. The gradients are calculated with harder PAW data than usual, which can change the gradients at elements other than Re by about a tenth.", "Spin–orbit coupling is left out, which can move the gradients at and beside Re. In our tests it moved some heavy elements' by next to nothing, and Bi's in Bi₂Se₃ by over half.", "The remaining notes are on the crystal's structure and ground state.", "Nearly all the compounds of Fr from which the hull is built are copies of like elements' compounds, so a missing competing phase is likelier than usual.", "The gap in r²SCAN is typically 20 to 30% too narrow, by our tests."], "values": {"sites": {"Fr1": {"Vzz_1e21_V_per_m2": -66.1, "asymmetry": 0.17}, "Fr2": {"Vzz_1e21_V_per_m2": -42.5, "asymmetry": 0.31}, "Fr3": {"Vzz_1e21_V_per_m2": 44.6, "asymmetry": 0.05}, "Re": {"Vzz_1e21_V_per_m2": 6.72, "asymmetry": 0.15, "Vzz_axis": "towards a neighbouring O", "isotope": "187Re", "quadrupole_coupling_size_MHz": 315, "highest_NQR_line_MHz": 94.1}, "O1": {"Vzz_1e21_V_per_m2": 2.99, "asymmetry": 0.04, "isotope": "17O", "quadrupole_coupling_size_MHz": 1.85, "highest_NQR_line_MHz": 0.555}, "O2": {"Vzz_1e21_V_per_m2": 2.13, "asymmetry": 0.36, "isotope": "17O", "quadrupole_coupling_size_MHz": 1.32, "highest_NQR_line_MHz": 0.386}}}, "structure": {"cell": {"a": 7.073, "b": 12.408, "c": 6.81, "beta": 109.32}, "sites": [["Fr", "2a", 0, 0, 0], ["Fr", "4g", 0, 0.3397, 0], ["Fr", "4h", 0, 0.1679, 0.5], ["Re", "2d", 0, 0.5, 0.5], ["O", "4i", 0.3391, 0, 0.6776], ["O", "8j", 0.1659, 0.3923, 0.6689]], "relaxed_in": "r²SCAN", "starting_structure": "a guess, made by putting other elements into another crystal's structure, with its cell estimated from like compounds, by learned potentials and a fit to DFT's volumes"}, "ground_state": {"method": "r²SCAN", "program": "dft", "energy_above_hull_meV_per_atom": 16, "magnetic_order": "none"}, "notes_on_the_results": {"notes": ["By Löwdin's projections, Re's d orbitals hold 4.54 electrons, and dxy + dx²−y² − (dxz + dyz)/2 − dz² is 0.00, with z along the axis of Vzz. These counts move charge from anions to cations, so they compare only between sites with like neighbours, and to about 0.03 electron. A positive imbalance makes Vzz more positive, but uneven p orbitals, which aren't counted, often outweigh it."]}, "run_times": {"this_property": ["r²SCAN single point with electric field gradients (12 atoms, 135 k-points, 800 eV cutoff): 77 s on 4 vCPUs (Intel Xeon).", "r²SCAN single point (12 atoms, 135 k-points): 64 s on 4 vCPUs (Intel Xeon).", "Together these used 9.4 vCPU-minutes."]}}